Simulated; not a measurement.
{"material": "amorphous Ta₄₈Te₅₂ oxide", "family": "optical oxide films and glasses", "design": {"base": "Te", "second": "Ta", "second_percent": 48, "third": null, "third_percent": 0, "fourth": null, "fourth_percent": 0}, "nominal_atomic_percent": {"O": 69.14, "Ta": 14.81, "Te": 16.05}, "method": "One cell of this glass, which learned potentials quenched from the melt and DFT then relaxed. One cell's values scatter about the glass's. Springs kept the hot anions from pairing. So fast a quench leaves more disorder than a real glass has, and the composition may really crystallise or unmix. VASP then calculated the cells in r²SCAN+rVV10 at one k-point, without spin. A cell counts as relaxed if no force is over 0.15 eV/Å. A learned potential proposes how the ions follow a strain or a field, and directions in which it slides are pinned. That can leave one cell's modulus a fifth too high. The moduli are Voigt's averages, an upper bound. Neighbours are counted within 1.32 times the cation's usual distance to its three nearest anions, and their means are over the cations. The mean bond length averages each kind of bond's median. The formation energy is from the elements' crystals and molecules, whose runs had their own cutoff and k-meshes, with no correction. The electrons' responses are plain r²SCAN's. The spectrum is of independent electrons on a finer mesh, with the empty bands raised by HSE06's shift. Tauc's line is fitted where α is 30,000 to 200,000 per cm, and no gap is given where it ends well below the cells' lowest transitions. The index is at 633 nm, from ε∞ in a finite field, with that spectrum's dispersion.", "check_against_measurements": {"summary": "Against measurements on dense films and bulk glasses of oxides and oxynitrides, this method's mean error, and its root-mean-square error in a change, were: density 1% low and 5% (45 cases); Young's modulus 18% low and 21% (29 cases); index 1% high and 3% (34 cases); dielectric constant κ 3% low and 37% (76 cases); Tauc gap 13% low and 23% (31 cases, and 1 with no value). Over amorphous materials of all sorts, they were 1% high and 2% for 50 bond lengths, and 1% high and 13% for 53 coordination numbers. No formation energy or thermal conductivity was compared.", "properties": {"density": {"bar": "met", "least_change_taken_as_resolved": "12%"}, "Young's modulus": {"bar": "missed, with an error in a change of 21% (23% among films), against a bar of 11% and 64% for predicting no change", "least_change_taken_as_resolved": "26%"}, "refractive index": {"bar": "missed, with an error in a change of 4.1% among films, against a bar of 3.5% and 19% for predicting no change", "least_change_taken_as_resolved": "7%"}, "dielectric constant κ": {"bar": "missed, with an error in a change of 37% (45% among films), against a bar of 15% and 90% for predicting no change", "least_change_taken_as_resolved": "57%"}, "Tauc gap": {"bar": "missed, with an error in a change of 23%, against a bar of 9% and 39% for predicting no change", "least_change_taken_as_resolved": "26%"}, "mean bond length": {"bar": "missed, with an error in a change of 2.7% among films, against a bar of 2% and 22% for predicting no change", "least_change_taken_as_resolved": "4%"}, "mean coordination number": {"bar": "missed, with an error in a change of 13% (15% among films), against a bar of 10% and 69% for predicting no change", "least_change_taken_as_resolved": "17%"}}}, "atoms_in_the_cell": {"O": 72, "Ta": 16, "Te": 16}, "density_g_per_cm3": 6.64, "youngs_modulus_gpa": 86.013, "mean_coordination": 4.844, "mean_bond_length_angstrom": 1.955, "formation_energy_ev_per_atom": -2.155, "static_dielectric_constant": 21.348, "refractive_index": 2.164, "tauc_gap_ev": 4.026, "bulk_modulus_gpa": 58.934, "shear_modulus_gpa": 34.22, "electronic_dielectric_constant": 4.449, "hse06_gap_between_levels_at_gamma_ev": 4.023, "failures": [], "structure_from_the_learned_potential": {"cubic_cell_side_angstrom": 11.499, "positions_angstrom": {"O": [[9.107, 5.977, 0.319], [6.09, 5.19, 9.259], [10.534, 10.677, 9.512], [11.055, 10.194, 4.421], [6.0, 8.537, 10.897], [3.619, 2.791, 4.961], [2.782, 4.779, 8.083], [7.634, 8.673, 5.642], [3.901, 9.393, 9.775], [10.826, 5.195, 8.049], [10.867, 4.737, 4.555], [9.994, 10.018, 6.809], [0.896, 3.089, 3.107], [6.267, 10.03, 2.75], [0.864, 0.178, 7.727], [8.253, 3.4, 10.701], [4.556, 0.289, 3.809], [10.037, 7.576, 5.039], [3.609, 10.702, 1.178], [5.058, 11.313, 8.071], [5.91, 3.942, 4.321], [5.889, 8.908, 7.793], [0.954, 6.577, 5.863], [8.409, 11.003, 4.499], [8.962, 9.073, 2.977], [5.05, 2.491, 9.681], [3.833, 6.257, 10.035], [2.785, 7.548, 7.781], [6.015, 6.549, 4.018], [7.754, 9.84, 9.489], [4.052, 5.005, 2.506], [4.77, 9.277, 5.164], [2.346, 10.475, 3.857], [9.92, 1.965, 4.272], [0.404, 0.435, 2.704], [11.247, 4.659, 0.932], [10.059, 11.001, 0.846], [0.978, 10.937, 0.128], [1.204, 9.38, 6.551], [8.471, 0.608, 10.732], [2.364, 8.334, 0.009], [8.155, 3.513, 5.658], [8.492, 6.483, 8.718], [10.713, 2.853, 6.72], [6.347, 2.252, 0.602], [1.132, 1.418, 5.307], [3.171, 1.831, 7.351], [8.344, 4.038, 2.18], [1.013, 6.532, 9.814], [6.874, 5.695, 6.517], [10.183, 2.283, 0.932], [4.501, 4.239, 11.483], [5.793, 1.591, 6.025], [10.77, 8.041, 8.318], [9.96, 8.386, 11.144], [4.907, 3.728, 7.487], [3.736, 5.624, 5.382], [7.277, 7.185, 1.625], [2.667, 3.292, 9.988], [1.379, 2.041, 0.395], [1.349, 5.772, 2.95], [7.084, 1.817, 8.442], [8.058, 9.488, 0.742], [1.393, 3.906, 6.18], [4.633, 2.533, 2.366], [10.402, 7.023, 2.48], [7.134, 1.656, 3.799], [5.968, 0.047, 10.457], [2.956, 0.412, 10.112], [1.418, 9.351, 9.354], [1.138, 8.112, 3.909], [4.619, 7.577, 1.684]], "Ta": [[9.125, 10.254, 10.704], [0.029, 9.878, 8.115], [11.403, 0.836, 1.014], [9.109, 7.665, 1.254], [11.462, 2.908, 4.797], [11.396, 6.554, 4.143], [9.423, 9.376, 5.153], [9.329, 4.025, 0.705], [5.26, 1.64, 7.845], [5.761, 9.928, 9.496], [2.519, 7.612, 9.685], [2.6, 10.198, 11.142], [4.211, 4.437, 9.41], [5.2, 2.06, 4.159], [7.071, 1.76, 10.42], [3.388, 4.107, 6.324]], "Te": [[10.51, 6.635, 9.51], [2.227, 0.395, 6.434], [4.213, 6.573, 3.496], [0.751, 9.863, 3.027], [7.348, 5.105, 4.711], [4.276, 10.067, 3.051], [3.202, 1.932, 11.2], [7.62, 4.928, 8.161], [2.276, 7.931, 5.979], [5.839, 6.981, 0.378], [0.454, 3.682, 7.892], [8.025, 10.668, 2.411], [5.637, 3.869, 1.458], [8.31, 1.605, 5.3], [6.242, 9.844, 6.18], [1.41, 4.335, 1.741]]}}, "structure_relaxed_by_dft": {"cubic_cell_side_angstrom": 11.504, "positions_angstrom": {"O": [[9.11, 5.967, 0.36], [6.084, 5.182, 9.245], [10.524, 10.707, 9.496], [11.075, 10.177, 4.419], [5.992, 8.56, 10.914], [3.615, 2.788, 4.965], [2.738, 4.76, 8.089], [7.631, 8.683, 5.627], [3.896, 9.387, 9.761], [10.848, 5.231, 8.014], [10.878, 4.74, 4.552], [9.988, 10.047, 6.801], [0.93, 3.096, 3.126], [6.283, 10.065, 2.765], [0.87, 0.171, 7.726], [8.266, 3.396, 10.705], [4.551, 0.299, 3.809], [10.043, 7.576, 5.046], [3.642, 10.698, 1.194], [5.058, 11.299, 8.038], [5.911, 3.951, 4.33], [5.891, 8.914, 7.764], [0.981, 6.572, 5.859], [8.434, 11.015, 4.482], [8.972, 9.092, 2.974], [5.041, 2.487, 9.688], [3.821, 6.257, 10.025], [2.783, 7.549, 7.774], [6.012, 6.522, 3.993], [7.749, 9.849, 9.488], [4.043, 4.993, 2.514], [4.807, 9.331, 5.149], [2.361, 10.456, 3.886], [9.913, 1.974, 4.295], [0.409, 0.428, 2.724], [11.249, 4.649, 0.987], [10.105, 10.976, 0.832], [1.014, 10.93, 0.155], [1.175, 9.349, 6.553], [8.453, 0.594, 10.781], [2.386, 8.326, 0.009], [8.128, 3.512, 5.666], [8.47, 6.477, 8.71], [10.72, 2.873, 6.724], [6.326, 2.266, 0.598], [1.139, 1.414, 5.329], [3.161, 1.821, 7.365], [8.328, 3.999, 2.194], [0.984, 6.546, 9.789], [6.853, 5.692, 6.516], [10.2, 2.271, 0.926], [4.5, 4.247, 11.485], [5.773, 1.608, 6.035], [10.74, 8.05, 8.315], [9.95, 8.379, 11.126], [4.884, 3.735, 7.504], [3.738, 5.637, 5.389], [7.28, 7.236, 1.613], [2.667, 3.272, 10.009], [1.398, 2.033, 0.404], [1.357, 5.766, 2.961], [7.081, 1.822, 8.454], [8.064, 9.508, 0.75], [1.381, 3.907, 6.178], [4.642, 2.544, 2.367], [10.443, 7.047, 2.477], [7.138, 1.654, 3.831], [5.955, 0.055, 10.423], [2.955, 0.403, 10.112], [1.399, 9.339, 9.347], [1.131, 8.127, 3.915], [4.646, 7.539, 1.67]], "Ta": [[9.135, 10.258, 10.712], [0.017, 9.878, 8.11], [11.429, 0.827, 1.017], [9.132, 7.681, 1.254], [11.473, 2.914, 4.803], [11.406, 6.56, 4.142], [9.435, 9.377, 5.147], [9.332, 4.015, 0.731], [5.244, 1.637, 7.859], [5.766, 9.93, 9.482], [2.501, 7.624, 9.682], [2.643, 10.195, 11.175], [4.19, 4.439, 9.415], [5.21, 2.07, 4.162], [7.077, 1.771, 10.426], [3.382, 4.11, 6.317]], "Te": [[10.496, 6.629, 9.479], [2.229, 0.392, 6.446], [4.213, 6.572, 3.469], [0.775, 9.871, 3.035], [7.342, 5.112, 4.714], [4.303, 10.07, 3.107], [3.206, 1.906, 11.205], [7.604, 4.927, 8.151], [2.283, 7.936, 5.983], [5.876, 6.988, 0.358], [0.449, 3.708, 7.89], [8.032, 10.687, 2.417], [5.625, 3.873, 1.445], [8.317, 1.615, 5.323], [6.278, 9.874, 6.187], [1.417, 4.339, 1.754]]}}, "run_times": ["melt and quench on the learned potential PET-MAD-S 1.6 (with VASP's single points, to correct its pressure), 6 runs (97 to 104 atoms): 8,537 to 15,334 s each on 4 vCPUs (AMD EPYC).", "r²SCAN+rVV10 relaxation in VASP, 6 runs (97 to 104 atoms): 404 to 969 s each on 16 vCPUs (AMD EPYC, Intel Xeon).", "r²SCAN response to a field in VASP, 4 runs (97 to 104 atoms): 1,326 to 2,143 s each on 16 vCPUs (AMD EPYC, Intel Xeon).", "r²SCAN+rVV10 force constants in VASP, 4 runs (97 to 104 atoms): 377 to 992 s each on 16 vCPUs (AMD EPYC, Intel Xeon).", "r²SCAN+rVV10 elastic constants in VASP, 5 runs (97 to 104 atoms): 1,110 to 1,377 s each on 16 vCPUs (AMD EPYC).", "HSE06 levels in VASP, 4 runs (97 to 104 atoms): 191 to 315 s each on 16 vCPUs (AMD EPYC, Intel Xeon).", "r²SCAN optical spectrum in VASP, 4 runs (97 to 104 atoms): 431 to 1,059 s each on 16 vCPUs (AMD EPYC, Intel Xeon).", "r²SCAN response to a field in VASP (again, by damped steps, as the Born charges had missed their sum rule) (97 atoms): 4,778 s on 16 vCPUs (AMD EPYC).", "r²SCAN+rVV10 elastic constants in VASP, with no result: 973 s on 16 vCPUs (AMD EPYC)."]}